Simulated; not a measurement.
{"formula": "AgAuTa2S4", "space_group": "P-3m1", "property": "orbital make-up of the electronic states", "method": {"name": "r²SCAN, with Löwdin's projections of the states", "program": "our DFT code", "known_error": "In our tests on 61 crystals, our DFT code and VASP agreed within 0.05 eV on a centre and 1 point on a share nine times in ten, but another choice of orbitals often changes a share by 10 to 60% of itself, and typically moves a centre by 0.1 eV, or by 0.3 for an early metal's d and 0.7 for a metal's p."}, "notes": ["Our DFT code projects the states on free atoms' orbitals, made orthogonal by Löwdin's method, and our own script averages over energy, so counts and shares are approximate.", "A shell's centre is the mean energy of the middle 80% of its filled states, over all its element's atoms, and its marks are the means around their 10% and 90% points. Its count includes its share of the bonds, so a formally empty shell has one too.", "Energies are from the Fermi level, and states are counted down to −12 eV, or −17 for Ta 5d and S 3p. A shell may have gaps between its marks, so its centre is a mean and needn't be a level. Weight in a distant band can pull a mark far out, and the centre too.", "Densities of states are of both spins, and are converged to about 5%, except beside narrow peaks and in dips. Those at the Fermi level are averaged over about 0.1 eV, so beside a steep edge they take in its tail.", "The rest of the states lies in shells that aren't named, such as most elements' outer s, or in no orbital, as between the atoms. Most metals' empty p shells aren't projected on, so their neighbours' counts and shares take in part of that weight.", "These states are calculated without spin–orbit coupling, which would split Au 5d and Ta 5d.", "The remaining notes are on the crystal's structure and ground state.", "r²SCAN puts Cu's and Ag's filled d levels too high, so such a compound's gap is typically 0.6 to 1.1 eV too narrow, and can close."], "structure": {"cell": {"a": 3.327, "c": 15.639}, "sites": [["Ag", "1a", 0, 0, 0], ["Au", "1b", 0, 0, 0.5], ["Ta", "2d", "1/3", "2/3", 0.2526], ["S", "2c", 0, 0, 0.1537], ["S", "2c", 0, 0, 0.3511]], "relaxed_in": "r²SCAN", "starting_structure": "a calculated one from the Open Quantum Materials Database"}, "values": {"filled_shells": {"Ag 4d": {"electrons_per_atom": 9.8, "centre_eV": -5.0, "lower_mark_eV": -6.2, "upper_mark_eV": -3.8}, "Au 5d": {"electrons_per_atom": 9.6, "centre_eV": -4.19, "lower_mark_eV": -6.1, "upper_mark_eV": -2.7}, "Ta 5d": {"electrons_per_atom": 4.0, "centre_eV": -3.52, "lower_mark_eV": null, "upper_mark_eV": -0.7}, "S 3p": {"electrons_per_atom": 4.5, "centre_eV": -4.74, "lower_mark_eV": -7.2, "upper_mark_eV": -2.6}}, "states_at_the_fermi_level_per_eV_per_atom": 0.12, "mean_states_per_eV_per_atom_in_ranges_from_the_fermi_level": {"−1.5 to 0 eV": 0.32, "−0.3 to 0 eV": 0.12, "0 to 0.3 eV": 0.12, "0 to 1.5 eV": 0.21}, "shares_at_the_fermi_level_percent": {"Ta 5d": 60, "S 3p": 14, "Au 5d": 2, "Ag 4d": 1, "the rest": 23}, "states_at_the_fermi_level_per_eV_per_atom_of_its_element": {"Ag 4d": 0.013, "Au 5d": 0.017, "Ta 5d": 0.28, "S 3p": 0.032}}, "ground_state": {"method": "r²SCAN", "program": "our DFT code", "energy_above_hull_meV_per_atom": 27, "magnetic_order": "none"}, "notes_on_the_results": {"notes": ["Part of Ta 5d lies far down, among the s bands, which pull its lower mark down to −10.1 eV, so that isn't given as a value.", "Within 1.5 eV of the Fermi level the density of states, per eV and atom and averaged over about 0.1 eV, is highest (0.55) at −0.85 eV. It stays above half of that from −1.33 to −0.53 eV. Within 1.5 eV of the Fermi level it is lowest (0.086) at the lower end of that range."]}, "run_times": {"this_property": ["Our DFT code, r²SCAN single point with density of states (8 atoms, 432 k-points, 2,645-point k-mesh for the density of states): 13 s on 16 vCPUs (Intel Xeon)."]}}